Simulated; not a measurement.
{"formula": "FeAgAl2", "space_group": "P4/mmm", "property": "Bader charges", "method": {"name": "r²SCAN, with Bader's analysis of the density", "program": "our DFT code", "known_error": "In our tests on over 100 crystals, our DFT code's and VASP's mean charges of an element differed by 0.01 e in the median, and by about 0.3 e at most, in perchlorates, where our DFT code's match a calculation with all the electrons."}, "notes": ["A Bader charge is not an oxidation state: in a salt it's usually smaller, and in an alloy it also counts how the atoms share the space.", "Our own script averages the atoms' charges, and gives any maximum of the density on a bond between two like atoms of a non-metal or metalloid to those atoms.", "Electrons between the atoms, as in an electride, count as an atom's unless the density has a maximum there.", "The remaining notes are on the crystal's structure and ground state.", "r²SCAN puts the magnetic metals Cr, Fe and Co too low in energy beside many of their compounds, so one that has been made can seem unstable, most of all where that element is among its competing phases.", "r²SCAN can give a metal moments that are too large, or that the real one lacks, and can choose the wrong order."], "structure": {"cell": {"a": 2.963, "c": 6.375}, "sites": [["Fe", "1a", 0, 0, 0], ["Ag", "1b", 0, 0, 0.5], ["Al", "2h", 0.5, 0.5, 0.211]], "relaxed_in": "r²SCAN", "starting_structure": "a calculated one from the Alexandria database"}, "values": {"mean_charges_e": {"Fe": -2.09, "Ag": -0.94, "Al": 1.52}, "mean_basin_volumes_Å3": {"Fe": 19.7, "Ag": 20.5, "Al": 7.9}}, "ground_state": {"method": "r²SCAN", "program": "our DFT code", "energy_above_hull_meV_per_atom": 41, "magnetic_order": "antiferromagnetic"}, "run_times": {"this_property": ["Our DFT code, r²SCAN single point with Bader charges (8 atoms, 810 k-points, spin-polarised): 47 s on 4 vCPUs (AMD EPYC)."]}}